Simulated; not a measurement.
{"formula": "Y2Ir4AlSi3", "space_group": "P-4m2", "property": "electric field gradients and quadrupole couplings", "method": {"name": "r²SCAN", "program": "dft", "known_error": "These runs use's own PAW data, which differ from the ground state's."}, "notes": ["The gradients are for atoms at rest. Vzz is the tensor's principal value of largest size. A coupling is the size of eQVzz/h, for the isotope's tabulated quadrupole moment Q (Stone, IAEA, INDC(NDS)-0833, 2021). A site's number counts its element's sites in the structure's order.", "Spin–orbit coupling is left out, which can move the gradients at and beside Ir. In our tests it moved some heavy elements' by next to nothing, and Bi's in Bi₂Se₃ by over half."], "caution": "Some of these results are doubtful; see the notes after them.", "values": {"sites": {"Y": {"Vzz_1e21_V_per_m2": 4.13, "asymmetry": 0.22}, "Ir1": {"Vzz_1e21_V_per_m2": 13.0, "asymmetry": 0.0, "Vzz_axis": "along c", "isotope": "191Ir", "quadrupole_coupling_size_MHz": 256, "highest_NQR_line_MHz": 128}, "Ir2": {"Vzz_1e21_V_per_m2": 12.3, "asymmetry": 0.0, "Vzz_axis": "along c", "isotope": "191Ir", "quadrupole_coupling_size_MHz": 242, "highest_NQR_line_MHz": 121}, "Ir3": {"Vzz_1e21_V_per_m2": 14.1, "asymmetry": 0.14, "Vzz_axis": "at right angles to c", "isotope": "191Ir", "quadrupole_coupling_size_MHz": 279, "highest_NQR_line_MHz": 140}, "Al": {"Vzz_1e21_V_per_m2": -0.91, "asymmetry": 0.0, "isotope": "27Al", "quadrupole_coupling_size_MHz": 3.24, "highest_NQR_line_MHz": 0.971}, "Si1": {"Vzz_1e21_V_per_m2": -0.6, "asymmetry": 0.0}, "Si2": {"Vzz_1e21_V_per_m2": -2.27, "asymmetry": 0.08}}}, "structure": {"cell": {"a": 4.091, "c": 10.034}, "sites": [["Y", "2g", 0, 0.5, 0.2489], ["Ir", "1a", 0, 0, 0], ["Ir", "1b", 0.5, 0.5, 0], ["Ir", "2g", 0, 0.5, 0.6371], ["Al", "1c", 0.5, 0.5, 0.5], ["Si", "1d", 0, 0, 0.5], ["Si", "2g", 0, 0.5, 0.872]], "relaxed_in": "r²SCAN", "starting_structure": "a calculated one from the Alexandria database"}, "ground_state": {"method": "r²SCAN", "program": "dft", "energy_above_hull_meV_per_atom": 4, "magnetic_order": "none"}, "notes_on_the_results": {"notes": ["By Löwdin's projections in the DFT code, Ir1's d orbitals hold 8.11 electrons, and dxy + dx²−y² − (dxz + dyz)/2 − dz² is −0.21, with z along the axis of Vzz; Ir2's d orbitals hold 8.11 electrons, and dxy + dx²−y² − (dxz + dyz)/2 − dz² is −0.18, with z along the axis of Vzz; Ir3's d orbitals hold 8.22 electrons, and dxy + dx²−y² − (dxz + dyz)/2 − dz² is −0.08, with z along the axis of Vzz. These counts move charge from anions to cations, so they compare only between sites with like neighbours, and to about 0.03 electron. A positive imbalance makes Vzz more positive, but uneven p orbitals, which aren't counted, often outweigh it.", "The gradient at Ir1, Ir2 and Ir3 is less sure than the known error says.", "At Y, Al, Si1 and Si2, a coarser mesh of k-points may change the gradient by up to a quarter, or by 0.04 × 10²¹ V/m² where it is small."]}, "run_times": {"this_property": ["r²SCAN single point with electric field gradients (10 atoms, 2,312 k-points): 2.2 min on 4 vCPUs (Intel Xeon).", "r²SCAN single point with electric field gradients on a coarser k-mesh as a check (10 atoms, 1,152 k-points): 88 s on 4 vCPUs (Intel Xeon).", "r²SCAN single point (10 atoms, 576 k-points): 29 s on 4 vCPUs (AMD EPYC).", "Together these used 17 vCPU-minutes."]}}